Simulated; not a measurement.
{"material": "amorphous Zr₅₃Ta₃₅Y₁₂ oxide", "family": "amorphous high-κ oxides", "design": {"base": "Zr", "second": "Y", "second_percent": 12, "third": "Ta", "third_percent": 35, "fourth": null, "fourth_percent": 0, "nitrogen": 0}, "nominal_atomic_percent": {"O": 67.9, "Ta": 11.24, "Y": 3.85, "Zr": 17.01}, "method": "One cell of this glass, which learned potentials quenched from the melt and DFT then relaxed. One cell's values scatter about the glass's. Springs kept the hot anions from pairing. So fast a quench leaves more disorder than a real glass has, and the composition may really crystallise or unmix. VASP then calculated the cells in r²SCAN+rVV10 at one k-point, without spin. A cell counts as relaxed if no force is over 0.15 eV/Å. A learned potential proposes how the ions follow a strain or a field, and directions in which it slides are pinned. That can leave one cell's modulus a fifth too high. The moduli are Voigt's averages, an upper bound. Neighbours are counted within 1.32 times the cation's usual distance to its three nearest anions, and their means are over the cations. The mean bond length averages each kind of bond's median. The formation energy is from the elements' crystals and molecules, whose runs had their own cutoff and k-meshes, with no correction. The electrons' responses are plain r²SCAN's. The spectrum is of independent electrons on a finer mesh, with the empty bands raised by HSE06's shift. Tauc's line is fitted where α is 30,000 to 200,000 per cm, and no gap is given where it ends well below the cells' lowest transitions. The index is at 633 nm, from ε∞ in a finite field, with that spectrum's dispersion.", "check_against_measurements": {"summary": "Against measurements on dense films and bulk glasses of oxides and oxynitrides, this method's mean error, and its root-mean-square error in a change, were: density 1% low and 5% (45 cases); Young's modulus 18% low and 21% (29 cases); index 1% high and 3% (34 cases); dielectric constant κ 3% low and 37% (76 cases); Tauc gap 13% low and 23% (31 cases, and 1 with no value). Over amorphous materials of all sorts, they were 1% high and 2% for 50 bond lengths, and 1% high and 13% for 53 coordination numbers. No formation energy or thermal conductivity was compared.", "properties": {"density": {"bar": "met", "least_change_taken_as_resolved": "12%"}, "Young's modulus": {"bar": "missed, with an error in a change of 21% (23% among films), against a bar of 11% and 64% for predicting no change", "least_change_taken_as_resolved": "26%"}, "refractive index": {"bar": "missed, with an error in a change of 4.1% among films, against a bar of 3.5% and 19% for predicting no change", "least_change_taken_as_resolved": "7%"}, "dielectric constant κ": {"bar": "missed, with an error in a change of 37% (45% among films), against a bar of 15% and 90% for predicting no change", "least_change_taken_as_resolved": "57%"}, "Tauc gap": {"bar": "missed, with an error in a change of 23%, against a bar of 9% and 39% for predicting no change", "least_change_taken_as_resolved": "26%"}, "mean bond length": {"bar": "missed, with an error in a change of 2.7% among films, against a bar of 2% and 22% for predicting no change", "least_change_taken_as_resolved": "4%"}, "mean coordination number": {"bar": "missed, with an error in a change of 13% (15% among films), against a bar of 10% and 69% for predicting no change", "least_change_taken_as_resolved": "17%"}}}, "known_limit": "In the comparison with measurements, five of nine films with much La or Zr had a calculated κ of 1.6 to 1.8 times the measured one, though two of LaLuO₃ had a third too little. So a rise in κ that comes from adding either may not be real.", "atoms_in_the_cell": {"O": 70, "Ta": 12, "Y": 4, "Zr": 17}, "density_g_per_cm3": 6.512, "youngs_modulus_gpa": 103.408, "mean_coordination": 6.303, "mean_bond_length_angstrom": 2.104, "formation_energy_ev_per_atom": -3.437, "bulk_modulus_gpa": 101.964, "shear_modulus_gpa": 38.847, "failures": [], "structure_from_the_learned_potential": {"cubic_cell_side_angstrom": 11.016, "positions_angstrom": {"O": [[9.253, 8.149, 4.102], [3.223, 3.844, 10.971], [9.946, 4.725, 5.856], [9.242, 5.635, 3.278], [10.863, 5.802, 0.789], [4.426, 2.45, 7.032], [2.475, 4.982, 2.956], [4.96, 9.037, 10.677], [0.077, 7.012, 6.305], [6.849, 7.008, 9.967], [8.435, 10.927, 8.993], [5.153, 10.588, 7.057], [4.877, 10.902, 2.142], [10.529, 2.832, 10.861], [5.678, 7.602, 1.537], [3.761, 10.539, 4.792], [6.824, 10.245, 0.644], [9.76, 5.804, 8.924], [2.893, 8.679, 8.096], [2.218, 8.568, 5.474], [0.312, 9.724, 3.532], [4.02, 7.871, 3.183], [8.332, 6.913, 6.306], [8.587, 3.044, 1.965], [5.836, 3.493, 9.834], [1.986, 2.029, 8.411], [8.67, 8.615, 10.353], [7.025, 5.57, 8.049], [3.198, 2.47, 4.57], [10.622, 9.009, 0.983], [3.447, 1.053, 10.281], [7.028, 1.593, 7.643], [4.732, 7.15, 7.471], [1.295, 2.657, 1.47], [7.057, 8.758, 7.903], [7.374, 9.884, 3.509], [8.423, 5.327, 0.373], [5.933, 1.592, 0.599], [8.426, 3.694, 9.612], [10.127, 8.616, 8.398], [8.156, 10.629, 6.062], [0.652, 1.306, 5.442], [5.685, 8.214, 5.366], [6.777, 6.219, 4.014], [10.551, 2.479, 7.347], [3.417, 5.98, 5.344], [3.679, 2.361, 2.205], [0.36, 6.756, 3.774], [6.044, 5.135, 0.694], [8.716, 2.461, 5.098], [5.574, 4.505, 5.873], [0.135, 2.996, 3.554], [2.409, 10.994, 6.998], [5.635, 0.268, 9.375], [1.751, 7.975, 1.936], [2.934, 9.92, 0.779], [6.089, 3.558, 2.648], [3.019, 5.022, 7.914], [0.002, 10.129, 6.238], [8.908, 0.782, 0.432], [8.095, 7.734, 1.791], [1.341, 6.892, 8.577], [0.846, 4.352, 9.576], [5.89, 1.316, 4.204], [0.222, 10.945, 8.96], [1.424, 3.958, 5.807], [2.128, 0.311, 2.999], [9.413, 0.589, 3.088], [3.507, 6.723, 10.507], [0.433, 0.296, 0.691]], "Ta": [[3.222, 6.777, 8.679], [7.146, 10.624, 7.607], [1.221, 9.958, 1.77], [9.721, 6.49, 4.99], [2.084, 3.224, 3.111], [7.003, 4.978, 9.914], [10.091, 4.672, 10.451], [4.796, 10.914, 0.116], [4.187, 0.929, 3.567], [0.699, 0.953, 7.485], [7.018, 8.379, 0.311], [10.45, 2.926, 5.389]], "Y": [[7.277, 0.805, 2.297], [6.608, 2.596, 5.851], [0.544, 5.094, 7.555], [7.442, 1.736, 9.871]], "Zr": [[4.121, 8.988, 6.392], [1.767, 2.742, 10.452], [3.44, 4.101, 6.132], [7.509, 4.848, 2.281], [3.954, 0.969, 8.159], [6.347, 8.062, 3.422], [10.285, 7.205, 2.049], [2.417, 6.93, 3.97], [3.701, 7.999, 1.051], [1.632, 10.552, 4.883], [6.26, 6.34, 6.23], [4.976, 3.41, 0.848], [8.482, 7.455, 8.492], [9.87, 10.315, 10.411], [9.224, 10.12, 4.415], [0.788, 8.57, 7.396], [10.245, 1.97, 1.715]]}}, "structure_relaxed_by_dft": {"cubic_cell_side_angstrom": 10.984, "positions_angstrom": {"O": [[9.261, 8.117, 4.067], [3.161, 3.846, 10.972], [9.865, 4.676, 5.82], [9.209, 5.598, 3.236], [10.799, 5.831, 0.716], [4.471, 2.489, 7.011], [2.527, 4.979, 2.977], [4.955, 8.985, 10.652], [0.107, 6.923, 6.235], [6.838, 6.959, 9.92], [8.373, 10.85, 9.006], [5.151, 10.577, 7.058], [4.889, 10.834, 2.152], [10.486, 2.842, 10.864], [5.655, 7.541, 1.533], [3.776, 10.519, 4.802], [6.819, 10.204, 0.629], [9.747, 5.762, 8.809], [2.852, 8.619, 8.09], [2.206, 8.559, 5.472], [0.328, 9.713, 3.562], [3.988, 7.876, 3.172], [8.319, 6.897, 6.278], [8.48, 3.037, 1.983], [5.774, 3.439, 9.777], [2.037, 2.037, 8.402], [8.658, 8.565, 10.325], [6.995, 5.527, 7.988], [3.242, 2.431, 4.612], [10.571, 9.035, 1.017], [3.439, 1.082, 10.316], [7.026, 1.565, 7.626], [4.721, 7.129, 7.482], [1.283, 2.692, 1.56], [7.017, 8.696, 7.857], [7.38, 9.855, 3.49], [8.373, 5.284, 0.324], [5.903, 1.593, 0.632], [8.4, 3.656, 9.55], [10.112, 8.582, 8.363], [8.185, 10.547, 6.06], [0.655, 1.32, 5.402], [5.653, 8.224, 5.352], [6.773, 6.248, 4.017], [10.635, 2.564, 7.315], [3.453, 6.044, 5.372], [3.638, 2.364, 2.26], [0.357, 6.692, 3.725], [5.986, 5.113, 0.636], [8.654, 2.339, 5.109], [5.568, 4.514, 5.789], [0.029, 3.043, 3.528], [2.47, 0.021, 6.995], [5.61, 0.258, 9.369], [1.723, 7.976, 1.922], [2.932, 9.891, 0.772], [5.975, 3.664, 2.671], [2.988, 4.951, 7.85], [0.093, 10.158, 6.334], [8.877, 0.797, 0.446], [8.061, 7.658, 1.776], [1.322, 6.795, 8.538], [0.833, 4.283, 9.515], [5.917, 1.33, 4.166], [0.168, 0.061, 8.989], [1.47, 3.991, 5.525], [2.16, 0.298, 2.999], [9.416, 0.592, 3.072], [3.494, 6.666, 10.481], [0.464, 0.348, 0.705]], "Ta": [[3.21, 6.706, 8.65], [7.129, 10.571, 7.581], [1.226, 9.962, 1.781], [9.679, 6.441, 4.939], [2.028, 3.258, 3.245], [6.949, 4.924, 9.848], [10.054, 4.664, 10.364], [4.778, 10.872, 0.141], [4.196, 0.938, 3.558], [0.733, 0.953, 7.471], [6.989, 8.332, 0.293], [10.367, 2.888, 5.353]], "Y": [[7.272, 0.791, 2.286], [6.571, 2.592, 5.843], [0.56, 4.988, 7.475], [7.406, 1.714, 9.86]], "Zr": [[4.104, 8.983, 6.416], [1.73, 2.693, 10.482], [3.498, 4.108, 6.067], [7.451, 4.87, 2.243], [3.97, 1.034, 8.172], [6.301, 8.074, 3.408], [10.255, 7.202, 2.024], [2.404, 6.918, 3.983], [3.682, 7.953, 1.046], [1.667, 10.544, 4.895], [6.24, 6.352, 6.192], [4.903, 3.4, 0.867], [8.462, 7.42, 8.465], [9.828, 10.3, 10.405], [9.219, 10.09, 4.386], [0.792, 8.456, 7.35], [10.2, 2.013, 1.738]]}}, "run_times": ["melt and quench on the learned potential PET-MAD-S 1.6 (with VASP's single points, to correct its pressure), 6 runs (96 to 103 atoms): 3,296 to 4,362 s each on 4 vCPUs (Intel Xeon).", "r²SCAN+rVV10 relaxation in VASP, 6 runs (96 to 103 atoms): 351 to 784 s each on 16 vCPUs (AMD EPYC, Intel Xeon).", "r²SCAN response to a field in VASP, 4 runs (96 to 103 atoms): 1,296 to 3,291 s each on 16 vCPUs (AMD EPYC, Intel Xeon).", "r²SCAN+rVV10 force constants in VASP, 4 runs (96 to 103 atoms): 428 to 856 s each on 16 vCPUs (AMD EPYC, Intel Xeon).", "r²SCAN+rVV10 elastic constants in VASP, 6 runs (96 to 103 atoms): 722 to 1,225 s each on 16 vCPUs (AMD EPYC, Intel Xeon).", "HSE06 levels in VASP, 4 runs (96 to 103 atoms): 195 to 379 s each on 16 vCPUs (AMD EPYC, Intel Xeon).", "r²SCAN optical spectrum in VASP, 4 runs (96 to 103 atoms): 574 to 1,093 s each on 16 vCPUs (AMD EPYC, Intel Xeon)."]}